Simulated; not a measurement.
{"formula": "Ti4Mn3Cu", "space_group": "P4/mmm", "property": "magnetic moments under pressure", "method": {"name": "r²SCAN, from cells of slightly less and more volume with the shape and atoms relaxed, at 0 K", "program": "dft", "known_error": "In our tests of r²SCAN on three strongly magnetic metals, the net moment's fall with pressure was within 12% of the measured one in two of them, but three times too small in YFe₂, and in 29 crystals whose d ln m/d ln V was 1 or more, another meta-GGA found no magnetic order in half, and typically differed by a factor of two in the rest."}, "notes": ["The remaining notes are on the crystal's structure and ground state.", "r²SCAN can give a metal moments that are too large, or that the real one lacks, and can choose the wrong order."], "caution": "Some of these results are doubtful; see the notes after them.", "structure": {"cell": {"a": 3.009, "c": 12.181}, "sites": [["Ti", "2g", 0, 0, 0.134], ["Ti", "2g", 0, 0, 0.3671], ["Mn", "1c", 0.5, 0.5, 0], ["Mn", "2h", 0.5, 0.5, 0.2538], ["Cu", "1d", 0.5, 0.5, 0.5]], "relaxed_in": "r²SCAN", "starting_structure": "a guess, made by putting other elements into another crystal's structure, and relaxing or resizing it with learned potentials"}, "values": {"log_moment_slope_with_log_volume": 7.09, "hydrostatic_bulk_modulus_GPa": 114}, "ground_state": {"method": "r²SCAN", "program": "dft", "energy_above_hull_meV_per_atom": 9, "magnetic_order": "ferrimagnetic", "kind_of_order_is_decided_in_this_method": false}, "notes_on_the_results": {"notes": ["With 0.5% less and more volume (steps of 0.005 in ln V), and the shape and atoms relaxed, in the same magnetic order, the pressure changes by +0.587 and −0.555 GPa, which is a bulk modulus of 114 GPa. Each 1% of volume changes a by 0.30% and c by 0.40%.", "The integral of the spin density's size, which is 0.87 μB per atom, changes by −3.10% when squeezed and by +3.99% when stretched, so d ln m/d ln V is 7.09. The net moment changes by −0.0386 and +0.0437 μB per formula unit.", "The usual steps of 2%, with a looser tolerance on the forces, were set aside, since their pressures changed unevenly and their spin densities changed unevenly. That may be the crystal's own response, in which case these results hold only for small changes of volume, or it may be numerical, as where a run ends in a higher electronic state.", "Its elastic constants didn't settle whether the structure is mechanically stable, and these results are for it with its symmetry kept.", "The three cells that give the values were all relaxed in the DFT code. The run times, inputs and messages also cover those of the larger steps.", "The remaining notes are on the crystal's structure and ground state.", "The magnetic order is undecided, since the lowest states are too close to rank with confidence."]}, "run_times": {"this_property": ["r²SCAN relaxation in a fixed cell, 7 runs (8 atoms, 768 k-points, spin-polarised): from 12 s (4 steps) to 31 s (5 steps) on 16 vCPUs, summing to 2.6 min.", "r²SCAN relaxation in a fixed cell, 5 runs (8 atoms, 768 k-points, spin-polarised): from 78 s (1 step) to 5.2 min (5 steps) on 4 vCPUs (Intel Xeon), summing to 16 min.", "Together these used 1.7 vCPU-hours."]}}